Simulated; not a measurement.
{"material": "amorphous SiO₂/largely crystalline HfO₂ with an oxide layer of 75% Th and 25% B", "family": "dipole layers between amorphous silica and largely crystalline hafnia", "design": {"dopant": "B", "codopant": "Th", "share": 75}, "added_cations_1e14_per_cm2": {"B": 1.81, "Th": 5.44}, "method": "Learned potentials made this structure. NEP89 quenched the two films, and PET-MAD relaxed them, and then, with every mass set to 25 u, melted the middle of the stack at 5000 K, held it at 3200 K for 4.5 ps, cooled it to 1400 K in 9 ps and then to 100 K, and relaxed it. r²SCAN at 500 eV (PAW, Γ point, dipole correction) then relaxed it for up to 12 steps, towards 0.12 eV/Å. Atoms tagged 0 stayed where the potentials put them, and those tagged 2 moved as one body. The undoped stacks' and crystalline oxides' values were calculated beforehand in the DFT code, with the same PAW files. A threshold shift is the vacuum step of a blank, which is the same stack with a layer of HfO₂, less this stack's.", "check_against_measurements": "This method missed its check: for six elements, differences between mean shifts were 0.32 V off, where 0.25 was allowed and predicting no change gives 0.44. That supports a large change's direction, and not its size. The other quantities are unchecked. No measured shift was compared for B. No measured shift was compared for Th.", "limits": "There is no silicon channel, gate metal or fixed charge, and the layer was put at the interface by hand. The potentials have no explicit long-range electrostatics. PET-MAD's energies favour large dipoles more than r²SCAN's do, so it probably exaggerates differences between layers. The slab's free faces can set its gap. The melt's height is fixed by an assumed volume for each oxide, which the added thickness mostly repeats.", "note": "This is one small glass. Its step scatters from glass to glass by 0.6 to 1.2 V, depending on the layer, so only the mean of many is a prediction. A state's shares are as the DFT code divides it among the atoms, and another division would give other shares.", "zero_of_the_shifts": "The blank only adds HfO₂ to HfO₂, which should shift nothing, yet its vacuum step lies 0.26 ± 0.05 V from that of the stack with no layer, for an unknown cause. So the zero of these shifts is unsure by about that much, and those from the blank were mostly more negative than the measured ones.", "threshold_shift_of_all_cells_V": {"mean": -0.376, "standard_error": 0.064, "cells": 128, "mean_from_the_stack_with_no_layer": -0.111}, "r2SCAN": {"vacuum_step_hafnia_less_silica_eV": -0.974, "slab_gap_eV": 4.353, "highest_filled_state_shares": {"O": 0.94, "Si": 0.01, "Hf": 0.0, "Th": 0.04, "B": 0.01}, "lowest_empty_state_shares": {"O": 0.4, "Si": 0.0, "Hf": 0.59, "Th": 0.01, "B": 0.0}, "threshold_shift_V": -0.728, "largest_force_left_eV_per_angstrom": 0.1, "dopants": {"B": {"effective_coordination_number": 2.96, "oxygen_bond_angstrom": 1.369, "share_of_its_oxygens_on_Si": 0.17, "share_of_its_oxygens_on_Hf": 0.5}, "Th": {"effective_coordination_number": 5.26, "oxygen_bond_angstrom": 2.319, "share_of_its_oxygens_on_Si": 0.52, "share_of_its_oxygens_on_Hf": 0.3}}, "Si_O_Si_bridges": 41, "oxygens_on_one_Si": 14, "O_O_bonds": 0}, "structure_from_the_learned_potentials": {"cell_angstrom": [10.5, 10.5, 29.0], "elements": "O O O O O Si Si Si Si O Si Si O O O O O O O O Si Si O O Si Si O O O O Si O O Si Si O O Si O O Si Si Si Si O Si O O O O O O Si Si O O O Si O O O O O Si O O O O O Si O O Hf O Hf Hf Hf Hf O O O O O O O O O O O Hf O O O O O O O O O O O O O O Hf Hf Hf O O O O O Hf Hf Hf O O O O O Hf Hf Hf Hf Hf Hf O Hf O Hf Hf O O O O O Hf Hf O O Hf O O O O O O O O Th O O O Th O Th O Th B O O O Th O O Th B", "tags": "01101001111001001110010101100011110000111111101110000111000000000011100122111121112121122122212112121221121221212121121212212222112211112122211211111111111111111111111", "positions_angstrom": [[1.5, 6.109, 8.517], [0.551, 3.89, 10.126], [2.507, 9.539, 14.984], [9.453, 1.032, 5.19], [9.88, 4.709, 12.397], [4.208, 8.184, 6.195], [9.647, 2.476, 5.985], [9.249, 3.338, 13.05], [2.907, 8.114, 14.3], [3.368, 9.659, 10.415], [7.179, 3.973, 9.425], [3.072, 6.487, 8.383], [7.533, 4.379, 7.886], [7.236, 2.365, 9.848], [8.498, 3.562, 5.571], [2.8, 2.696, 7.509], [1.862, 2.864, 12.192], [2.132, 1.701, 9.742], [3.418, 0.549, 12.859], [9.347, 2.106, 7.548], [7.524, 4.675, 6.3], [9.879, 4.826, 10.77], [7.769, 8.031, 7.628], [5.643, 0.071, 11.029], [6.704, 9.218, 7.658], [0.27, 7.129, 8.892], [7.757, 3.609, 13.628], [3.265, 4.152, 5.425], [8.193, 6.123, 5.915], [9.105, 8.671, 5.388], [1.897, 3.08, 10.598], [7.279, 8.346, 18.1], [9.152, 0.58, 9.723], [4.368, 5.14, 10.513], [9.963, 10.041, 5.701], [0.976, 9.902, 5.182], [5.645, 8.907, 6.473], [2.952, 1.328, 8.373], [3.25, 3.973, 10.342], [7.297, 8.39, 11.806], [6.471, 3.559, 14.637], [2.837, 9.833, 11.966], [8.284, 1.511, 10.771], [6.642, 9.862, 12.093], [10.04, 6.348, 10.179], [2.338, 2.895, 5.952], [5.615, 4.923, 14.419], [3.797, 6.506, 9.84], [8.351, 4.584, 10.311], [3.351, 7.867, 7.548], [0.69, 3.065, 5.82], [9.98, 10.101, 7.323], [4.397, 5.188, 6.063], [4.784, 10.112, 9.753], [5.774, 9.074, 8.997], [4.545, 5.416, 12.094], [5.934, 4.643, 5.86], [2.359, 10.478, 5.797], [3.961, 5.355, 7.631], [3.424, 9.337, 5.375], [2.252, 0.192, 7.429], [2.692, 1.472, 5.202], [4.458, 0.77, 8.637], [8.807, 7.499, 6.522], [10.143, 7.243, 7.385], [4.354, 6.725, 5.448], [0.403, 8.534, 9.64], [5.357, 2.446, 14.05], [5.758, 4.599, 9.852], [9.003, 0.622, 8.105], [7.481, 0.161, 7.675], [3.266, 8.414, 12.7], [4.256, 4.924, 23.389], [5.406, 3.173, 23.814], [8.59, 8.419, 19.656], [5.819, 3.29, 17.95], [0.68, 6.604, 18.474], [0.735, 10.084, 18.198], [0.156, 3.183, 23.818], [1.826, 10.134, 20.14], [6.745, 1.42, 18.366], [1.915, 3.199, 20.203], [2.964, 3.181, 23.765], [7.122, 5.041, 18.192], [5.726, 4.924, 22.0], [4.396, 3.035, 19.593], [9.396, 2.94, 18.9], [5.725, 8.426, 21.998], [0.152, 10.182, 23.813], [5.934, 9.966, 18.327], [8.21, 10.18, 23.764], [8.252, 8.43, 21.806], [5.727, 1.428, 21.995], [9.494, 9.724, 13.857], [2.961, 10.178, 23.761], [9.571, 10.4, 19.362], [10.451, 10.406, 16.368], [3.005, 1.433, 21.806], [2.016, 4.995, 18.072], [3.003, 8.432, 21.801], [0.336, 3.085, 16.932], [5.403, 10.176, 23.811], [5.4, 6.674, 23.813], [2.505, 1.944, 15.06], [5.78, 6.626, 18.587], [1.591, 10.183, 22.288], [3.039, 1.511, 19.708], [8.254, 4.929, 21.808], [0.152, 6.679, 23.814], [4.365, 6.643, 20.023], [8.209, 6.683, 23.764], [10.132, 2.55, 14.106], [6.844, 3.177, 22.288], [8.209, 1.45, 19.707], [1.594, 3.183, 22.29], [4.253, 2.39, 16.998], [7.139, 6.712, 20.151], [8.256, 1.432, 21.807], [7.15, 10.07, 20.125], [8.213, 3.18, 23.765], [3.254, 4.83, 19.667], [4.253, 8.426, 23.387], [9.504, 8.429, 23.392], [8.435, 4.935, 19.645], [6.84, 6.676, 22.289], [9.507, 4.929, 23.393], [2.959, 6.681, 23.757], [4.259, 1.426, 23.389], [1.843, 6.669, 20.123], [2.351, 3.203, 16.742], [6.842, 10.178, 22.288], [0.475, 8.432, 22.002], [6.788, 3.221, 16.157], [4.7, 8.301, 18.151], [9.667, 6.652, 19.904], [4.321, 10.363, 19.516], [9.507, 1.432, 23.393], [3.264, 8.454, 19.66], [0.477, 1.435, 22.002], [3.004, 4.926, 21.804], [1.589, 6.68, 22.285], [1.196, 9.964, 12.107], [6.037, 10.209, 16.364], [0.475, 4.93, 22.0], [7.206, 3.251, 20.187], [9.881, 4.989, 18.062], [7.902, 0.39, 11.893], [4.647, 5.037, 18.062], [1.904, 8.37, 18.156], [8.695, 8.806, 15.871], [9.903, 8.267, 18.01], [7.353, 7.342, 14.993], [10.225, 7.265, 15.455], [0.739, 0.647, 14.282], [4.307, 7.604, 14.901], [4.501, 0.478, 14.979], [1.967, 1.234, 18.02], [9.772, 8.75, 11.635], [0.411, 7.139, 14.294], [2.727, 4.502, 15.327], [10.352, 7.274, 13.048], [5.949, 9.704, 13.532], [5.894, 7.034, 13.525], [1.783, 6.971, 14.363], [9.211, 2.442, 11.664], [3.461, 3.762, 13.534], [10.094, 3.619, 17.887]]}, "structure_after_r2SCAN": {"cell_angstrom": [10.5, 10.5, 29.0], "elements": "O O O O O Si Si Si Si O Si Si O O O O O O O O Si Si O O Si Si O O O O Si O O Si Si O O Si O O Si Si Si Si O Si O O O O O O Si Si O O O Si O O O O O Si O O O O O Si O O Hf O Hf Hf Hf Hf O O O O O O O O O O O Hf O O O O O O O O O O O O O O Hf Hf Hf O O O O O Hf Hf Hf O O O O O Hf Hf Hf Hf Hf Hf O Hf O Hf Hf O O O O O Hf Hf O O Hf O O O O O O O O Th O O O Th O Th O Th B O O O Th O O Th B", "tags": "01101001111001001110010101100011110000111111101110000111000000000011100122111121112121122122212112121221121221212121121212212222112211112122211211111111111111111111111", "positions_angstrom": [[1.5, 6.109, 8.517], [0.732, 3.996, 10.081], [2.843, 9.605, 15.024], [9.453, 1.032, 5.19], [10.078, 4.753, 12.338], [4.208, 8.184, 6.195], [9.647, 2.476, 5.985], [9.515, 3.329, 12.929], [3.245, 8.168, 14.369], [3.527, 9.652, 10.462], [7.279, 4.021, 9.445], [3.072, 6.487, 8.383], [7.533, 4.379, 7.886], [7.353, 2.434, 9.901], [8.498, 3.562, 5.571], [2.8, 2.696, 7.509], [1.919, 2.807, 12.198], [2.166, 1.711, 9.749], [3.698, 0.625, 12.826], [9.347, 2.106, 7.548], [7.524, 4.675, 6.3], [10.028, 4.896, 10.721], [7.769, 8.031, 7.628], [5.853, 0.128, 10.93], [6.704, 9.218, 7.658], [0.32, 7.19, 8.871], [7.97, 3.547, 13.326], [3.265, 4.152, 5.425], [8.193, 6.123, 5.915], [9.105, 8.671, 5.388], [1.98, 3.084, 10.62], [7.848, 8.248, 17.944], [9.17, 0.559, 9.714], [4.461, 5.175, 10.511], [9.963, 10.041, 5.701], [0.976, 9.902, 5.182], [5.645, 8.907, 6.473], [2.952, 1.328, 8.373], [3.408, 3.92, 10.472], [7.554, 8.514, 11.695], [6.789, 3.531, 14.437], [3.089, 9.871, 12.024], [8.435, 1.579, 10.779], [6.847, 9.946, 12.025], [10.126, 6.438, 10.187], [2.338, 2.895, 5.952], [5.972, 4.915, 14.264], [3.796, 6.49, 9.836], [8.497, 4.642, 10.265], [3.351, 7.867, 7.548], [0.69, 3.065, 5.82], [9.98, 10.101, 7.323], [4.397, 5.188, 6.063], [4.884, 10.141, 9.744], [5.787, 9.04, 8.985], [4.69, 5.496, 12.067], [5.934, 4.643, 5.86], [2.359, 10.478, 5.797], [3.961, 5.355, 7.631], [3.424, 9.337, 5.375], [2.252, 0.192, 7.429], [2.692, 1.472, 5.202], [4.458, 0.77, 8.637], [8.807, 7.499, 6.522], [10.143, 7.243, 7.385], [4.354, 6.725, 5.448], [0.534, 8.6, 9.574], [5.679, 2.401, 13.91], [5.859, 4.663, 9.858], [9.003, 0.622, 8.105], [7.481, 0.161, 7.675], [3.557, 8.464, 12.756], [4.886, 4.81, 23.222], [6.036, 3.059, 23.647], [9.182, 8.31, 19.498], [6.392, 3.178, 17.745], [1.241, 6.517, 18.324], [1.283, 9.971, 18.014], [0.786, 3.069, 23.651], [2.408, 10.012, 19.969], [7.338, 1.329, 18.193], [2.498, 3.09, 20.034], [3.594, 3.067, 23.598], [7.698, 4.912, 18.024], [6.357, 4.81, 21.833], [4.945, 2.897, 19.349], [9.968, 2.825, 18.704], [6.356, 8.312, 21.83], [0.783, 10.068, 23.646], [6.506, 9.87, 18.197], [8.841, 10.066, 23.596], [8.883, 8.316, 21.639], [6.357, 1.314, 21.828], [9.806, 9.761, 13.795], [3.591, 10.064, 23.593], [10.163, 10.304, 19.23], [10.83, 10.366, 16.277], [3.635, 1.319, 21.638], [2.59, 4.908, 17.931], [3.634, 8.318, 21.634], [0.923, 2.984, 16.756], [6.033, 10.063, 23.643], [6.031, 6.561, 23.646], [2.908, 1.963, 14.939], [6.355, 6.506, 18.427], [2.222, 10.069, 22.12], [3.582, 1.383, 19.531], [8.884, 4.815, 21.641], [0.782, 6.565, 23.647], [4.964, 6.513, 19.862], [8.839, 6.569, 23.596], [10.312, 2.58, 14.066], [7.475, 3.063, 22.121], [8.804, 1.35, 19.538], [2.225, 3.069, 22.122], [4.81, 2.285, 16.754], [7.74, 6.594, 19.974], [8.886, 1.318, 21.64], [7.744, 9.969, 19.962], [8.843, 3.066, 23.598], [3.847, 4.717, 19.502], [4.884, 8.312, 23.219], [10.134, 8.316, 23.224], [9.02, 4.818, 19.47], [7.471, 6.562, 22.122], [10.137, 4.815, 23.225], [3.59, 6.568, 23.589], [4.889, 1.312, 23.222], [2.446, 6.577, 19.955], [2.925, 3.218, 16.6], [7.472, 10.064, 22.121], [1.106, 8.318, 21.834], [7.249, 3.18, 15.919], [5.284, 8.191, 18.023], [10.26, 6.536, 19.759], [4.89, 10.267, 19.344], [10.138, 1.318, 23.225], [3.83, 8.338, 19.483], [1.107, 1.321, 21.834], [3.635, 4.812, 21.636], [2.22, 6.566, 22.118], [1.462, 10.0, 12.163], [6.564, 10.134, 16.247], [1.105, 4.817, 21.832], [7.811, 3.143, 20.035], [10.466, 4.885, 17.897], [8.016, 0.585, 11.986], [5.216, 4.922, 17.878], [2.485, 8.259, 17.971], [9.065, 8.779, 15.752], [10.483, 8.181, 17.891], [7.714, 7.397, 14.762], [10.502, 7.155, 15.34], [1.059, 0.76, 14.261], [4.67, 7.696, 14.933], [4.886, 0.472, 14.987], [2.548, 1.093, 17.831], [10.041, 8.796, 11.667], [0.78, 7.115, 14.238], [3.208, 4.49, 15.162], [10.827, 7.279, 12.955], [6.152, 9.726, 13.448], [6.139, 7.057, 13.441], [2.15, 7.007, 14.448], [9.551, 2.45, 11.519], [3.761, 3.635, 13.335], [10.671, 3.518, 17.706]]}, "run_times": ["melt and quench of 2 cells with the learned potential PET-MAD, 64 runs (167 atoms): 2,367 to 5,486 s each on 4 vCPUs (AMD EPYC, Intel Xeon).", "r²SCAN relaxation, 128 runs (167 atoms): 151 to 1,305 s each on 16 vCPUs (AMD EPYC, Intel Xeon).", "HSE06 single point, 4 runs (167 atoms): 779 to 1,494 s each on 16 vCPUs (AMD EPYC, Intel Xeon)."]}